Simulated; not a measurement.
{"formula": "Y3Fe2Ga9", "space_group": "Immm", "property": "altermagnetism and spin splitting", "method": {"name": "r²SCAN", "program": "dft", "known_error": "Its classing of a given order agreed with a second analysis for all 137 antiferromagnets in our tests, so it is as sure as the calculated order and structure."}, "notes": ["The remaining notes are on the crystal's structure and ground state.", "r²SCAN puts the magnetic metals Cr, Fe and Co too low in energy beside many of their compounds, so one that has been made can seem unstable, most of all where that element is among its competing phases.", "r²SCAN can give a metal moments that are too large, or that the real one lacks, and can choose the wrong order."], "values": {"is_altermagnet": false, "largest_spin_moment_within_a_sphere_μB": 2.35}, "structure": {"cell": {"a": 4.202, "b": 9.435, "c": 12.405}, "sites": [["Y", "2a", 0, 0, 0], ["Y", "4i", 0, 0, 0.3074], ["Fe", "4h", 0, 0.1919, 0.5], ["Ga", "2d", 0.5, 0, 0.5], ["Ga", "8l", 0, 0.2831, 0.1305], ["Ga", "8l", 0, 0.3635, 0.3454]], "relaxed_in": "r²SCAN", "starting_structure": "a calculated one from the Alexandria database"}, "ground_state": {"method": "r²SCAN", "program": "dft", "energy_above_hull_meV_per_atom": 33, "magnetic_order": "antiferromagnetic"}, "notes_on_the_results": {"notes": ["In the calculated order, spins are parallel out to 5.81 Å, and opposed in all of the Fe–Fe pairs at 6.64 Å and in none at 7.17 Å. The real crystal's pattern can be another.", "It isn't an altermagnet, since a translation takes one spin's atoms to the other's, which makes the two spins' bands the same at every k-point. None of the orders that were searched is one."]}}